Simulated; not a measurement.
{"formula": "YPt2B2C", "space_group": "I4/mmm", "property": "electron–phonon coupling and superconductivity", "method": {"name": "Harmonic phonons and their coupling to the electrons by linear response in r²SCAN, without spin–orbit coupling, and then the isotropic Eliashberg equations, with an assumed μ* of 0.13, the conventional value (arXiv:cond-mat/9604124), which we take at the phonons' root mean square energy", "program": "dft", "known_error": "In our tests on 39 superconductors it gave 0.3 to 5.5 times the measured transition temperature, and typically 1.3 times, on 20 its λ was typically 1.5 times the value inferred from experiment, and a few metals that hardly superconduct, or don't, got transitions of up to 12 K."}, "notes": ["The mesh of phonons stands for a supercell 11 Å wide. The electrons' smearing of 0.4 eV, with which the phonons were calculated, can hide a weak charge-density wave. For the sums over the Fermi surface, the phonons and their coupling were interpolated onto a much denser mesh.", "Spin–orbit coupling is left out, which may matter with Pt.", "Our own script gets the gap at 0 K, which is Δ and not 2Δ, from the isotropic transition by Mitrović's fit, the coherence length from that gap, and the penetration depth from λ and the plasma energy, as means over directions for a crystal without defects."], "caution": "Some of these results are doubtful; see the notes after them.", "values": {"electron_phonon_coupling_lambda": 1.29, "lambda_by_the_element_that_moves": {"Y": 0.2, "Pt": 0.59, "B": 0.36, "C": 0.15}, "three_lowest_branches_share_of_lambda_percent": 39, "most_strongly_coupled_share_of_the_zone_that_gives_half_of_lambda_percent": 39, "superconducting_temperature_K": 19, "superconducting_temperature_at_other_mu_star_K": {"0.10": 23, "0.16": 16}, "superconducting_temperature_anisotropic_K": 21, "superconducting_temperature_by_mcmillans_formula_K": 19, "superconducting_temperature_by_allen_and_dynes_formula_K": 21, "superconducting_gap_meV": 3.4, "gap_spread_percent": 52, "london_penetration_depth_nm": 57, "coherence_length_nm": 16, "sommerfeld_coefficient_with_phonon_enhancement_mJ_per_K2_per_mol_of_formula_units": 13, "states_of_both_spins_at_fermi_level_per_eV_per_atom": 0.39, "plasma_energy_eV": 5.3, "root_mean_square_fermi_speed_1e6_m_per_s": 0.59, "coupling_weighted_logarithmic_mean_phonon_energy_meV": 19, "coupling_weighted_root_mean_square_phonon_energy_meV": 36, "lambda_times_mean_square_phonon_energy_meV2": 1700, "phonon_energy_below_which_half_of_lambda_lies_meV": 15, "highest_phonon_energy_meV": 170}, "measured": ["Measured: superconducting temperature 10 K (LuNi2B2C type)."], "structure": {"cell": {"a": 3.777, "c": 10.803}, "sites": [["Y", "2a", 0, 0, 0], ["Pt", "4d", 0, 0.5, 0.25], ["B", "4e", 0, 0, 0.3636], ["C", "2b", 0, 0, 0.5]], "relaxed_in": "r²SCAN", "starting_structure": "a calculated one from the Materials Cloud three-dimensional crystals database, as copied in the data set Massive Atomic Diversity"}, "ground_state": {"method": "r²SCAN", "program": "dft", "energy_above_hull_meV_per_atom": 62, "magnetic_order": "none"}, "notes_on_the_results": {"notes": ["The density of states is averaged over much less than 0.1 eV, and a mean over that range differs from it.", "The anisotropic transition temperature is from equations that let the gap vary over the Fermi surface, and follow the density of states away from the Fermi level. At a quarter of that temperature, the middle 90% of the states at the Fermi level have gaps of 2.39 to 4.38 meV, a spread of 52% of their mean.", "With an eighth of the points on the mesh for the Fermi surface, λ comes out within 1%, and the transition within 0.1 K. The full mesh's density of states is within 3% of the converged one. The phonons' own mesh wasn't refined. The phonons were calculated directly at none of the wavevectors that would double the primitive cell, so an instability there could be missed."]}, "run_times": {"this_property": ["r²SCAN single point, 2 runs (6 atoms): 3 s (147 k-points) and 6 s (1,125 k-points) on 4 vCPUs (AMD EPYC).", "r²SCAN relaxation (6 atoms, 512 k-points, 3 steps): 10 s on 4 vCPUs (AMD EPYC).", "r²SCAN DFPT electron–phonon coupling with its ground state, Boltzmann resistivity and Eliashberg equations (6 atoms, 9×9×9 k-mesh, 3×3×3 q-mesh, 22×22×22 fine k- and q-mesh): 18 min on 60 vCPUs (Intel Xeon).", "Together these used 18 vCPU-hours."]}}